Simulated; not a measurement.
{"material": "amorphous SiO₂/largely crystalline HfO₂ with an oxide layer of 75% Dy and 25% Sn", "family": "dipole layers between amorphous silica and largely crystalline hafnia", "design": {"dopant": "Dy", "codopant": "Sn", "share": 25}, "added_cations_1e14_per_cm2": {"Dy": 5.44, "Sn": 1.81}, "method": "Learned potentials made this structure. NEP89 quenched the two films, and PET-MAD relaxed them, and then, with every mass set to 25 u, melted the middle of the stack at 5000 K, held it at 3200 K for 4.5 ps, cooled it to 1400 K in 9 ps and then to 100 K, and relaxed it. r²SCAN in our DFT code at 500 eV (PAW, Γ point, dipole correction) then relaxed it for up to 12 steps, towards 0.12 eV/Å. Atoms tagged 0 stayed where the potentials put them, and those tagged 2 moved as one body. The undoped stacks' and crystalline oxides' values were calculated beforehand in our DFT code, with the same PAW files. A threshold shift is the vacuum step of a blank, which is the same stack with a layer of HfO₂, less this stack's. The learned potential is poor for open 4f shells, so it melted Y in place of Dy, and only the DFT relaxation tells the two apart. There Dy is trivalent, with its 4f electrons held in the core, so their levels are left out of the gap.", "check_against_measurements": "This method missed its check: for six elements, differences between mean shifts were 0.32 V off, where 0.25 was allowed and predicting no change gives 0.44. That supports a large change's direction, and not its size. The other quantities are unchecked. Measured with Dy alone, in other stacks: about −0.25 V from a 1 nm cap, of which an unknown share reached the interface (Van Elshocht et al., Journal of Vacuum Science and Technology B 27, 209, 2009). No measured shift was compared for Sn.", "limits": "There is no silicon channel, gate metal or fixed charge, and the layer was put at the interface by hand. The potentials have no explicit long-range electrostatics. PET-MAD's energies favour large dipoles more than r²SCAN's do, so it probably exaggerates differences between layers. The slab's free faces can set its gap. The melt's height is fixed by an assumed volume for each oxide, which the added thickness mostly repeats.", "note": "This is one small glass. Its step scatters from glass to glass by 0.6 to 1.2 V, depending on the layer, so only the mean of many is a prediction. A state's shares are as our DFT code divides it among the atoms, and another division would give other shares.", "caution": "Some of these results are doubtful; see the notes after them.", "zero_of_the_shifts": "The blank only adds HfO₂ to HfO₂, which should shift nothing, yet its vacuum step lies 0.26 ± 0.05 V from that of the stack with no layer, for an unknown cause. So the zero of these shifts is unsure by about that much, and those from the blank were mostly more negative than the measured ones. This layer's mean shift is negative from the blank and positive from the stack with no layer, so the calculation doesn't show which way it moves a threshold.", "threshold_shift_of_all_cells_V": {"mean": -0.245, "standard_error": 0.073, "cells": 123, "mean_from_the_stack_with_no_layer": 0.01}, "r2SCAN": {"vacuum_step_hafnia_less_silica_eV": -0.566, "slab_gap_eV": 3.293, "highest_filled_state_shares": {"Si": 0.0, "O": 0.96, "Hf": 0.04, "Dy": 0.0, "Sn": 0.0}, "lowest_empty_state_shares": {"Si": 0.03, "O": 0.56, "Hf": 0.03, "Dy": 0.04, "Sn": 0.35}, "threshold_shift_V": -0.974, "largest_force_left_eV_per_angstrom": 0.051, "dopants": {"Dy": {"effective_coordination_number": 5.64, "oxygen_bond_angstrom": 2.262, "share_of_its_oxygens_on_Si": 0.41, "share_of_its_oxygens_on_Hf": 0.59}, "Sn": {"effective_coordination_number": 4.88, "oxygen_bond_angstrom": 2.033, "share_of_its_oxygens_on_Si": 0.6, "share_of_its_oxygens_on_Hf": 0.2}}, "Si_O_Si_bridges": 43, "oxygens_on_one_Si": 12, "O_O_bonds": 0}, "structure_from_the_learned_potentials": {"cell_angstrom": [10.5, 10.5, 30.0], "elements": "Si O Si O O O O Si Si Si O Si Si O O O O O Si O O O Si Si O O Si O O Si Si O Si O O O O O Si O O Si O O O O O Si Si O O O O Si Si O O O O O O Si Si O O O O Si O Si O O O Hf Hf O Hf Hf O Hf Hf O O O O O O O O O Hf Hf Hf O O O O O O O Hf Hf Hf Hf O O O O Hf O O O Hf O O Hf O O O O O Hf O O O O O Hf O O O O Hf O Hf Hf Hf Hf O O O O O Hf O Dy Dy O Sn O O O O O O Sn Dy O O Dy Dy O Dy O O", "tags": "111110010000110110011101010101100001001110000101001011000001110010111011222111211211211111222111121211121212111112122212112122121112111112111221111111111111111111111", "positions_angstrom": [[6.881, 5.694, 9.995], [0.92, 9.972, 12.114], [1.468, 4.42, 10.775], [2.614, 1.278, 12.88], [7.253, 0.36, 10.05], [4.228, 0.771, 6.261], [3.615, 0.023, 8.616], [9.885, 6.436, 10.336], [8.544, 1.323, 6.377], [1.654, 8.799, 6.882], [7.317, 7.693, 6.358], [6.32, 3.353, 6.413], [10.452, 7.534, 15.444], [6.894, 4.064, 10.016], [10.498, 6.438, 8.803], [6.266, 7.824, 13.159], [0.093, 5.194, 11.111], [3.289, 8.769, 6.712], [4.272, 9.977, 7.231], [5.367, 9.93, 11.669], [4.824, 4.339, 16.614], [7.273, 5.719, 14.488], [1.027, 1.058, 6.093], [5.732, 3.05, 9.427], [3.034, 5.487, 8.278], [5.335, 1.831, 10.393], [7.544, 6.204, 7.001], [8.25, 6.237, 10.771], [8.376, 9.32, 8.242], [1.31, 1.191, 11.812], [9.726, 1.463, 14.036], [3.107, 3.1, 7.387], [0.102, 6.146, 7.223], [7.594, 2.522, 5.829], [7.888, 10.376, 5.961], [8.831, 8.99, 12.521], [9.104, 5.886, 6.694], [1.35, 9.315, 8.423], [6.762, 1.048, 14.062], [9.693, 10.325, 10.24], [10.424, 7.83, 10.894], [2.081, 4.222, 7.923], [1.308, 1.248, 7.698], [0.946, 4.78, 6.915], [2.177, 1.953, 5.314], [0.293, 8.682, 16.78], [8.712, 1.345, 8.022], [6.192, 0.726, 11.178], [7.343, 9.203, 6.962], [6.665, 4.953, 6.421], [0.182, 0.48, 14.907], [1.139, 9.95, 5.834], [4.583, 4.401, 13.784], [3.903, 5.382, 9.698], [8.544, 0.18, 9.146], [5.803, 9.532, 7.353], [6.145, 2.661, 7.892], [0.892, 7.412, 6.573], [7.179, 6.339, 8.58], [6.81, 1.459, 12.489], [1.359, 3.774, 9.298], [10.036, 9.287, 11.485], [2.012, 0.276, 8.81], [4.918, 3.121, 5.576], [2.758, 5.455, 10.864], [10.025, 1.533, 5.732], [1.739, 0.97, 10.246], [5.332, 9.138, 13.105], [4.365, 3.858, 9.564], [3.613, 2.255, 6.087], [5.28, 6.162, 10.209], [9.969, 6.599, 14.02], [2.049, 9.676, 22.837], [9.055, 8.005, 23.967], [0.316, 5.568, 22.358], [2.421, 4.376, 18.229], [9.071, 2.684, 21.757], [8.989, 2.778, 17.944], [9.065, 4.579, 22.864], [2.287, 8.516, 16.984], [5.529, 7.931, 20.193], [7.306, 6.76, 24.095], [0.223, 6.206, 16.361], [7.338, 1.055, 21.547], [5.554, 1.613, 23.541], [3.846, 6.331, 20.332], [9.088, 1.776, 19.798], [5.828, 10.232, 14.233], [5.558, 4.398, 19.026], [1.963, 2.89, 15.185], [3.796, 0.277, 23.374], [7.298, 0.277, 23.385], [5.553, 8.013, 23.96], [2.156, 9.738, 18.796], [3.793, 3.631, 21.337], [8.292, 0.632, 14.454], [2.164, 7.05, 18.524], [3.808, 9.199, 24.677], [8.894, 8.293, 15.372], [9.056, 1.609, 23.557], [0.292, 0.379, 19.596], [5.675, 2.737, 17.913], [3.831, 0.403, 19.538], [3.816, 5.572, 22.357], [5.67, 1.826, 19.793], [2.055, 1.613, 23.539], [7.281, 6.304, 20.47], [2.044, 7.106, 22.16], [7.313, 5.561, 18.603], [3.809, 1.087, 21.501], [0.314, 9.002, 20.484], [7.32, 8.898, 20.592], [2.054, 2.649, 21.701], [5.566, 4.585, 22.854], [1.965, 1.69, 19.711], [0.295, 0.275, 23.384], [5.546, 7.105, 22.154], [3.806, 6.758, 24.098], [10.478, 1.173, 17.694], [0.301, 9.195, 24.685], [4.006, 1.648, 17.834], [7.277, 0.285, 19.635], [7.295, 9.198, 24.686], [5.716, 6.951, 18.418], [2.065, 4.583, 22.856], [0.306, 6.754, 24.104], [7.314, 3.618, 21.387], [7.321, 5.569, 22.357], [0.33, 3.656, 21.291], [5.549, 9.832, 19.054], [1.743, 3.156, 11.757], [5.555, 9.678, 22.825], [6.159, 4.25, 15.129], [0.316, 6.401, 20.445], [3.93, 5.665, 18.18], [9.066, 7.903, 20.174], [5.552, 2.696, 21.752], [2.052, 8.008, 23.966], [8.915, 4.35, 19.133], [7.388, 1.373, 17.742], [0.284, 1.096, 21.557], [9.059, 7.102, 22.159], [9.049, 9.672, 22.84], [2.077, 7.944, 20.299], [6.231, 2.26, 14.972], [2.126, 10.031, 14.182], [3.391, 6.603, 14.293], [7.372, 3.958, 17.044], [8.139, 7.404, 13.697], [1.526, 7.945, 14.858], [3.579, 6.912, 16.434], [0.036, 3.686, 17.077], [3.792, 8.976, 20.594], [1.956, 5.131, 13.71], [3.831, 8.635, 13.435], [2.878, 3.333, 13.516], [9.209, 10.153, 16.563], [10.347, 1.635, 12.51], [2.902, 10.127, 16.132], [0.376, 5.474, 18.418], [1.956, 2.383, 17.298], [8.974, 9.785, 18.882], [0.174, 4.542, 14.923], [8.857, 6.916, 18.456], [9.338, 2.925, 14.541]]}, "structure_after_r2SCAN": {"cell_angstrom": [10.5, 10.5, 30.0], "elements": "Si O Si O O O O Si Si Si O Si Si O O O O O Si O O O Si Si O O Si O O Si Si O Si O O O O O Si O O Si O O O O O Si Si O O O O Si Si O O O O O O Si Si O O O O Si O Si O O O Hf Hf O Hf Hf O Hf Hf O O O O O O O O O Hf Hf Hf O O O O O O O Hf Hf Hf Hf O O O O Hf O O O Hf O O Hf O O O O O Hf O O O O O Hf O O O O Hf O Hf Hf Hf Hf O O O O O Hf O Dy Dy O Sn O O O O O O Sn Dy O O Dy Dy O Dy O O", "tags": "111110010000110110011101010101100001001110000101001011000001110010111011222111211211211111222111121211121212111112122212112122121112111112111221111111111111111111111", "positions_angstrom": [[6.886, 5.707, 10.003], [0.942, 9.964, 12.066], [1.473, 4.405, 10.777], [2.675, 1.234, 12.799], [7.264, 0.402, 10.039], [4.228, 0.771, 6.261], [3.615, 0.023, 8.616], [9.901, 6.432, 10.337], [8.544, 1.323, 6.377], [1.654, 8.799, 6.882], [7.317, 7.693, 6.358], [6.32, 3.353, 6.413], [10.55, 7.451, 15.32], [6.903, 4.076, 10.016], [10.498, 6.438, 8.803], [6.34, 7.761, 13.023], [0.098, 5.181, 11.106], [3.289, 8.769, 6.712], [4.272, 9.977, 7.231], [5.404, 9.902, 11.603], [4.946, 4.276, 16.449], [7.327, 5.678, 14.374], [1.027, 1.058, 6.093], [5.744, 3.059, 9.431], [3.034, 5.487, 8.278], [5.34, 1.849, 10.407], [7.544, 6.204, 7.001], [8.263, 6.25, 10.773], [8.376, 9.32, 8.242], [1.332, 1.186, 11.786], [9.767, 1.398, 14.0], [3.107, 3.1, 7.387], [0.102, 6.146, 7.223], [7.594, 2.522, 5.829], [7.888, 10.376, 5.961], [8.858, 8.969, 12.469], [9.104, 5.886, 6.694], [1.35, 9.315, 8.423], [6.807, 0.952, 14.053], [9.707, 10.326, 10.216], [10.47, 7.822, 10.872], [2.081, 4.222, 7.923], [1.308, 1.248, 7.698], [0.946, 4.78, 6.915], [2.177, 1.953, 5.314], [0.411, 8.596, 16.644], [8.712, 1.345, 8.022], [6.2, 0.732, 11.17], [7.343, 9.203, 6.962], [6.665, 4.953, 6.421], [0.254, 0.407, 14.816], [1.139, 9.95, 5.834], [4.719, 4.253, 13.625], [3.907, 5.38, 9.694], [8.544, 0.18, 9.146], [5.803, 9.532, 7.353], [6.145, 2.661, 7.892], [0.892, 7.412, 6.573], [7.179, 6.339, 8.58], [6.813, 1.436, 12.496], [1.359, 3.775, 9.293], [10.065, 9.28, 11.446], [2.012, 0.276, 8.81], [4.918, 3.121, 5.576], [2.767, 5.435, 10.862], [10.025, 1.533, 5.732], [1.734, 0.984, 10.221], [5.396, 9.065, 13.011], [4.375, 3.862, 9.547], [3.613, 2.255, 6.087], [5.28, 6.166, 10.201], [10.045, 6.519, 13.9], [2.22, 9.576, 22.674], [9.226, 7.904, 23.805], [0.487, 5.468, 22.196], [2.578, 4.277, 18.092], [9.241, 2.593, 21.602], [9.142, 2.693, 17.775], [9.235, 4.478, 22.702], [2.4, 8.412, 16.855], [5.691, 7.838, 20.04], [7.477, 6.659, 23.932], [0.352, 6.123, 16.228], [7.498, 0.97, 21.391], [5.724, 1.512, 23.379], [4.018, 6.234, 20.169], [9.247, 1.692, 19.641], [5.888, 10.125, 14.168], [5.71, 4.296, 18.832], [2.035, 2.8, 15.066], [3.967, 0.177, 23.212], [7.468, 0.176, 23.223], [5.723, 7.913, 23.798], [2.301, 9.638, 18.657], [3.964, 3.538, 21.18], [8.349, 0.542, 14.392], [2.311, 6.946, 18.38], [3.978, 9.099, 24.515], [8.992, 8.206, 15.27], [9.227, 1.508, 23.395], [0.456, 0.288, 19.453], [5.829, 2.608, 17.735], [3.99, 0.306, 19.388], [3.987, 5.471, 22.195], [5.839, 1.738, 19.619], [2.226, 1.512, 23.377], [7.441, 6.21, 20.3], [2.215, 7.005, 21.998], [7.463, 5.473, 18.436], [3.982, 0.995, 21.34], [0.472, 8.912, 20.345], [7.482, 8.808, 20.446], [2.227, 2.556, 21.552], [5.737, 4.485, 22.692], [2.137, 1.595, 19.556], [0.466, 0.174, 23.222], [5.717, 7.004, 21.992], [3.976, 6.657, 23.935], [10.642, 1.08, 17.554], [0.472, 9.094, 24.523], [4.164, 1.535, 17.669], [7.442, 0.193, 19.495], [7.466, 9.097, 24.523], [5.87, 6.863, 18.256], [2.236, 4.482, 22.693], [0.477, 6.653, 23.942], [7.484, 3.53, 21.223], [7.492, 5.469, 22.194], [0.502, 3.566, 21.121], [5.71, 9.738, 18.92], [1.742, 3.126, 11.74], [5.725, 9.577, 22.663], [6.286, 4.154, 15.009], [0.476, 6.313, 20.292], [4.082, 5.569, 18.033], [9.227, 7.806, 20.02], [5.726, 2.601, 21.597], [2.222, 7.908, 23.803], [9.061, 4.259, 18.959], [7.56, 1.256, 17.584], [0.452, 1.009, 21.4], [9.229, 7.001, 21.997], [9.22, 9.572, 22.677], [2.229, 7.85, 20.153], [6.275, 2.128, 15.009], [2.204, 9.959, 14.086], [3.5, 6.543, 14.167], [7.515, 3.872, 16.878], [8.214, 7.344, 13.601], [1.624, 7.855, 14.719], [3.707, 6.833, 16.284], [0.205, 3.602, 16.949], [3.948, 8.883, 20.441], [2.073, 5.052, 13.64], [3.891, 8.576, 13.317], [2.988, 3.261, 13.435], [9.322, 10.067, 16.47], [10.364, 1.62, 12.474], [3.034, 10.014, 16.006], [0.532, 5.377, 18.278], [2.104, 2.294, 17.185], [9.144, 9.69, 18.756], [0.284, 4.452, 14.819], [9.01, 6.83, 18.299], [9.369, 2.839, 14.564]]}, "notes_on_the_results": {"known_limit": "Where our DFT code holds a lanthanide's 4f shell in the core, it uses pslibrary's PAW files with an added f projector. That projector was set by agreement with VASP, so a repeat in VASP isn't wholly independent. "}, "run_times": ["melt and quench of 2 cells with the learned potential PET-MAD, 64 runs (165 atoms): 2,145 to 5,283 s each on 4 vCPUs (AMD EPYC, Intel Xeon).", "r²SCAN relaxation in our DFT code, 126 runs (165 atoms): 118 to 1,327 s each on 16 vCPUs (AMD EPYC, Intel Xeon).", "HSE06 single point in our DFT code, 4 runs (165 atoms): 868 to 1,175 s each on 16 vCPUs (AMD EPYC, Intel Xeon)."]}